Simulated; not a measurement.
{"formula": "AgGaTeSe", "space_group": "Cc", "property": "lattice thermal conductivity", "of": {"temperature_K": 300}, "method": {"name": "the phonons' Boltzmann equation with three-phonon, four-phonon and isotope scattering, and wave-like tunnelling between branches, on forces from r²SCAN+rVV10", "program": "The DFT code, phono3py 4.13 and FourPhonon 1.3, with our own scripts for the force constants", "known_error": "In our test of r²SCAN near 300 K on 7 crystals with such strongly damped phonons, it was typically a factor of 1.4 from the measured value, and mostly too low."}, "notes": ["Te and Se are ordered here on sites with like surroundings, over which a real sample may mix them at random. The conductivity is the ordered model's. Scattering by disorder is left out, so the disordered alloy's may be several times lower, above all where it mixes unlike masses.", "The conductivity is a mean over directions, for the perfect lattice as it is at 0 K, whether or not that survives to this temperature.", "The force constants were fitted to the forces in 178 randomly displaced supercells, with Born charges found by perturbation theory with r²SCAN.", "The strongest bonds set the cubic forces' share, which says little of a loosely held atom.", "The carriers' medians are weighted by the heat that each mode carries, and that of the free path needn't be the product of the other two. These medians follow whichever modes still carry the heat, so more scattering can raise them.", "Branches are counted from the lowest at each wavevector.", "The phonons' mesh has 1,458 wavevectors, and a listed mode's share of the heat is that of all its equivalent wavevectors together. The modes nearest Γ also stand for the longer waves that the mesh misses, so their shares, and those of the lowest frequencies, depend on the mesh. The four-phonon rates are sampled at random, so the lifetime and share of a mode that is scattered mostly that way can be far off.", "Tunnelling between branches is in the conductivity, and is left out of the shares of the heat and of the medians.", "The grains' walls are taken to scatter every phonon. The values by axis within one grain have the bulk crystal's tunnelling.", "Wavevectors q are in the reciprocal axes of the conventional cell.", "The values leave out spin–orbit coupling.", "The remaining notes are on the crystal's structure and ground state.", "r²SCAN+rVV10 puts Cu's and Ag's filled d levels too high, so such a compound's gap is typically 0.6 to 1.1 eV too narrow, and can close."], "caution": "Some of these results are doubtful; see the notes after them.", "structure": {"cell": {"a": 8.706, "b": 8.704, "c": 7.113, "beta": 126.12}, "sites": [["Ag", "4a", 0, 0.135, 0], ["Ga", "4a", 0.0229, 0.3848, 0.4991], ["Te", "4a", 0.152, 0.1351, 0.7505], ["Se", "4a", 0.1268, 0.3899, 0.2485]], "relaxed_in": "r²SCAN+rVV10", "starting_structure": "a calculated one from the Open Quantum Materials Database"}, "values": {"conductivity_W_per_m_K": 0.94, "conductivity_by_axis_W_per_m_K": {"a": 0.97, "b": 0.9, "c": 0.98}, "principal_conductivities_W_per_m_K": [0.9, 0.94, 0.99], "isotopically_pure_conductivity_W_per_m_K": 0.95, "conductivity_in_100_nm_grains_W_per_m_K": 0.73, "conductivity_by_axis_within_one_100_nm_grain_W_per_m_K": {"a": 0.74, "b": 0.72, "c": 0.74}, "frequency_below_which_heat_is_carried_in_100_nm_grains_cm-1": {"50%": 36, "90%": 91}, "percent_of_heat_by_the_lowest_three_branches_in_100_nm_grains": 47, "lattice_thermal_diffusivity_mm2_per_s": 0.65, "isochoric_heat_capacity_MJ_per_m3_K": 1.46, "heat_carriers": {"median_free_path_nm": 14, "median_speed_km_per_s": 1.5, "median_lifetime_ps": 8.0, "percent_of_heat_capacity_that_carries_half_the_heat": 0.94}, "frequency_below_which_heat_is_carried_cm-1": {"50%": 29, "90%": 85}, "percent_of_heat_by_frequency_cm-1": {"0 to 20": 35, "20 to 40": 30, "40 to 60": 14, "60 to 80": 8, "80 to 100": 7, "100 to 120": 2, "over 120": 3}, "percent_of_heat_by_branch": {"1": 24, "2": 23, "3": 10, "4": 5, "5": 13, "6": 3, "7 to 24": 21}, "modes_that_carry_the_most_heat": [{"branch": 2, "at": "q = (1/9, 0, 0)", "equivalent_wavevectors": 2, "frequency_cm-1": 8, "speed_km_per_s": 1.7, "lifetime_ps": 170, "percent_of_heat": 2.9}, {"branch": 2, "at": "q = (1/9, 1/9, −1/9)", "equivalent_wavevectors": 4, "frequency_cm-1": 14, "speed_km_per_s": 2.0, "lifetime_ps": 59, "percent_of_heat": 2.4}, {"branch": 2, "at": "q = (1/9, 0, −1/9)", "equivalent_wavevectors": 2, "frequency_cm-1": 9, "speed_km_per_s": 1.7, "lifetime_ps": 120, "percent_of_heat": 2.3}, {"branch": 1, "at": "q = (1/9, 1/9, 0)", "equivalent_wavevectors": 4, "frequency_cm-1": 10, "speed_km_per_s": 1.7, "lifetime_ps": 68, "percent_of_heat": 1.9}, {"branch": 3, "at": "q = (0, 0, 1/9)", "equivalent_wavevectors": 2, "frequency_cm-1": 21, "speed_km_per_s": 3.0, "lifetime_ps": 35, "percent_of_heat": 1.9}, {"branch": 1, "at": "q = (1/9, 1/9, −1/9)", "equivalent_wavevectors": 4, "frequency_cm-1": 10, "speed_km_per_s": 1.7, "lifetime_ps": 63, "percent_of_heat": 1.9}, {"branch": 2, "at": "q = (0, 1/9, 0)", "equivalent_wavevectors": 2, "frequency_cm-1": 9, "speed_km_per_s": 2.0, "lifetime_ps": 86, "percent_of_heat": 1.7}, {"branch": 1, "at": "q = (1/9, 0, −1/9)", "equivalent_wavevectors": 2, "frequency_cm-1": 7, "speed_km_per_s": 1.3, "lifetime_ps": 150, "percent_of_heat": 1.6}], "heat_capacity_weighted_anharmonic_linewidth_percent_of_frequency": 4.2, "cubic_forces_at_classical_thermal_displacements_percent_of_harmonic": 22, "four_phonon_percent_of_heat_carrying_phonons_scattering": 26, "tunnelling_percent_of_conductivity": 11}, "ground_state": {"method": "r²SCAN+rVV10", "program": "dft", "energy_above_hull_meV_per_atom": 12, "magnetic_order": "none"}, "notes_on_the_results": {"notes": ["The direction of the lowest principal value lies along b.", "The conductivity would be 36% higher without four-phonon scattering, and 1% lower in the relaxation-time approximation.", "Our own correction for the longest sound waves, which phono3py's mesh samples poorly, gives 11% of the conductivity.", "Tunnelling isn't calculated again for the mean values without four-phonon scattering, with one isotope of each element and in grains, but is held at 0.10 W/(m K).", "By the fitted force constants, the lowest optical mode at Γ is 25 cm⁻¹, with 60% of its kinetic energy on Ag, 21% on Te and 15% on Se; and the lowest mode of the waves that double the cell, at q = (0, 0, 1/2), is 26 cm⁻¹, with 61% of its kinetic energy on Ag, 27% on Te and 12% on Se. Under 40 cm⁻¹ the fit can be off by tens of cm⁻¹, and can hide a weak instability.", "At 300 K its phonons are strongly damped. Heat then also shifts their frequencies, which is left out, and can change the value by a third or more.", "A separate calculation of its harmonic spectrum, by frozen waves, found no imaginary mode at its own wavevectors."]}, "run_times": {"this_property": ["Drawing of randomly displaced supercells: 2 s on 4 vCPUs (AMD EPYC).", "r²SCAN+rVV10 single point, 160 runs: from 10 s (24 atoms, 12 k-points) to 34 s (32 atoms, 12 k-points) on 16 vCPUs, summing to 44 min.", "r²SCAN+rVV10 single point, 22 runs (24 atoms, 9 k-points): 21 to 29 s each on 4 vCPUs (AMD EPYC), summing to 9.2 min.", "r²SCAN DFPT permittivity and Born charges with their ground state (8 atoms, 180 k-points, further k-points of its own for the field's response): 4.0 min on 16 vCPUs (AMD EPYC).", "phono3py and FourPhonon, phonon Boltzmann transport with three-phonon scattering and randomly sampled four-phonon processes, after a fit of force constants to given forces (8 atoms, 1,458 three-phonon q-points): 5.2 min on 16 vCPUs (AMD EPYC).", "Together these used 15 vCPU-hours."]}}